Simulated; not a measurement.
{"formula": "ZnBe2F6", "space_group": "C2/c", "property": "Bader charges", "method": {"name": "r²SCAN, with Bader's analysis of the density", "program": "our DFT code", "known_error": "In our tests on over 100 crystals, our DFT code's and VASP's mean charges of an element differed by 0.01 e in the median, and by about 0.3 e at most, in perchlorates, where our DFT code's match a calculation with all the electrons."}, "notes": ["Sites are numbered by element in the order of the structure's list, and are given only where an element's atoms differ by 0.05 e or more.", "A Bader charge is not an oxidation state: in a salt it's usually smaller, and in an alloy it also counts how the atoms share the space.", "Our own script averages the atoms' charges, and gives any maximum of the density on a bond between two like atoms of a non-metal or metalloid to those atoms.", "The remaining notes are on the crystal's structure and ground state.", "The gap of a halide in r²SCAN is typically 25 to 35% too narrow, by our tests."], "values": {"mean_charges_e": {"Zn": 1.54, "Be": 1.79, "F": -0.85}, "charges_of_unlike_sites_e": {"F1": -0.83, "F2": -0.9, "F3": -0.84}, "mean_basin_volumes_Å3": {"Zn": 8.7, "Be": 1.3, "F": 14.4}}, "structure": {"cell": {"a": 9.472, "b": 8.679, "c": 5.133, "beta": 109.08}, "sites": [["Zn", "4e", 0, 0.1119, 0.25], ["Be", "8f", 0.1998, 0.4175, 0.2347], ["F", "8f", 0.1228, 0.0712, 0.6534], ["F", "8f", 0.1452, 0.4924, 0.4598], ["F", "8f", 0.1486, 0.2501, 0.1933]], "relaxed_in": "r²SCAN", "starting_structure": "a calculated one from the Alexandria database"}, "ground_state": {"method": "r²SCAN", "program": "our DFT code", "energy_above_hull_meV_per_atom": 18, "magnetic_order": "none"}, "notes_on_the_results": {"notes": ["The basins leave out 2% of the cell, where the density is under 0.001 electrons per bohr³."]}, "run_times": {"this_property": ["Our DFT code, r²SCAN single point with Bader charges (18 atoms, 196 k-points): 9 s on 16 vCPUs (Intel Xeon)."]}}